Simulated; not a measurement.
{"formula": "SrZrF6", "space_group": "Cmme", "property": "point defect", "of": {"defect": "Nb on Zr's site"}, "method": {"name": "r²SCAN supercell at one k-point, searched from several starting structures in PBEsol, relaxed in VASP, given its energies by single points in our DFT code, corrected for its size, and set against HSE06's band edges", "program": "VASP 6.6.1 for the supercells' structures, with our DFT code for their energies, our DFT code for the band edges and the permittivity, and pydefect 0.10.1 for the correction", "known_error": "Twenty donors' levels were 0.15 eV from measured ones on average, but the seven deeper than 0.1 eV were 0.4 off and the worst 1.4; formation energies were 0.5 eV off for Schottky and Frenkel pairs, nearly all in halides, and a like calculation of neutral oxygen vacancies was 0.8 eV off. All those tests but the oxygen vacancies' had VASP's energies for the supercells, and not our DFT code's. The cells weren't relaxed again in our DFT code, which would usually change the energies only slightly. A capture's relaxation and emission peak are more sensitive to that."}, "notes": ["Charges from +1 to −1 were calculated, in a supercell of 96 atoms whose images lie 10.7 Å apart. There, at one mean-value k-point, away from Γ, VASP relaxed 13 defect structures with PBEsol, and then, with r²SCAN, the best at each charge that the defect held. A relaxation stops, often at its first step in the second functional, once it is predicted to gain under 4 meV more in the first or 8 meV in the second, and that gain is counted. One that runs out of steps may have up to 50 meV left. The size correction (after Kumagai and Oba) uses a static permittivity of 8.4 to 14.4 by axis.", "Where Nb has a partly filled d or f shell, its levels are less sure, since r²SCAN misplaces such a shell.", "The remaining notes are on the crystal's structure and ground state.", "The gap of a halide in r²SCAN is typically 25 to 35% too narrow, by our tests."], "caution": "Some of these results are doubtful; see the notes after them.", "structure": {"cell": {"a": 7.55, "b": 10.946, "c": 5.332}, "sites": [["Sr", "4g", 0, 0.25, 0.4531], ["Zr", "4a", 0.25, 0, 0], ["F", "8m", 0, 0.0764, 0.1543], ["F", "16o", 0.1888, 0.1281, 0.7385]], "relaxed_in": "r²SCAN", "starting_structure": "a calculated one from the Materials Project"}, "values": {"host_band_gap_eV": 8.72, "stable_charges": [1, 0, -1], "transition_levels": [{"charges": "+1/0", "above_valence_band_eV": 5.78, "below_conduction_band_eV": 2.94}, {"charges": "0/-1", "above_valence_band_eV": 7.16, "below_conduction_band_eV": 1.56}], "formation_energy_with_fermi_level_at_valence_band_top_eV": {"+1": -5.36, "0": 0.42, "-1": 7.58}, "formation_energy_with_fermi_level_in_mid_gap_eV": -1.0, "growth_for_these_energies": {"favours_the_defect": "most", "chemical_potentials_from_elements_at_0_K_eV": {"Nb": -0.5, "Zr": -4.28}, "in_equilibrium_with": ["solid Sr₅Zr₃F₂₂ from the Materials Project", "solid Nb₂F₅ from the Materials Project", "solid SrNbF₇ (structure by analogy)"]}, "unpaired_electrons": {"+1": 0, "0": 1, "-1": 2}, "capture_of_a_carrier": {"charge_before": 0, "captures": "hole", "zero_phonon_line_eV": 5.78, "relaxation_energy_eV": 1.44, "mean_phonon_energy_meV": 62, "huang_rhys_factor": 23.1, "classical_barrier_to_nonradiative_capture_eV": 3.29, "emission_peak_if_radiative_eV": 4.35, "emission_width_at_300_K_eV": 0.77}}, "ground_state": {"method": "r²SCAN", "program": "our DFT code", "energy_above_hull_meV_per_atom": 0, "magnetic_order": "none"}, "notes_on_the_results": {"notes": ["Aligned by the mean electrostatic potential, HSE06's valence-band top lies 1.05 eV below r²SCAN's, and its conduction-band bottom 0.50 eV above r²SCAN's, whose gap is 7.17 eV with the supercell's settings. Unless it is said below, a deep level stays put while those edges move, so its depth changes by that edge's shift.", "The formation energies and levels are from single points in our DFT code with r²SCAN, at the same k-point, on the structures that VASP relaxed: the perfect cell's and the defect's at charges of +1, 0 and −1. The elements' energies are our DFT code's too, as the chemical potentials are. The structures, the spins, the orbitals that decide which states count and the relaxation that follows a capture are VASP's. So are r²SCAN's own gap and band edges above, and the energy by which the perfect crystal traps a carrier, which therefore compares only roughly with the energies here.", "At a charge of +1, it has 8 F at 1.94 to 2.13 Å, where Zr had 8 F at 2.03 to 2.22 Å. At a charge of 0, with one unpaired electron and 91% of the atoms' spin on one Nb, it has 8 F at 2.04 to 2.17 Å, where Zr had 8 F at 2.03 to 2.22 Å. At a charge of −1, with two unpaired electrons and 94% of the atoms' spin on one Nb, it has 7 F at 2.10 to 2.23 Å, where Zr had 8 F at 2.03 to 2.22 Å (of which 1 F is now 2.79 Å away).", "At a charge of 0 the defect can capture a hole from the valence-band top, which frees 5.78 eV. The atoms then move, by 2.1 amu^½ Å in mass-weighted distance, and give 1.44 eV to phonons, so the emission peaks at 4.35 eV. Of that relaxation, 0.58 eV is the correction for the cell's size, mostly for the ions' polarisation beyond it. The motion and its forces are only those within the cell. By the forces that set off that motion, the phonons' mean energy is 62 meV, and so the Huang–Rhys factor is 23. That makes the band 0.70 eV wide at half its height in the cold, and 0.77 eV at 300 K. The two states' parabolas cross 3.3 eV up, which is the classical barrier to capture without light. Any error in HSE06's gap passes into these energies. Stiff modes rule the phonons' mean energy, so the Huang–Rhys factor is a lower bound. This isn't the light of a transition within Nb's own d or f shells, which wasn't calculated. The hole is taken from its band's edge, though by this method it first traps itself in this crystal, by 1.87 eV, which would lower the zero-phonon line by as much. In our tests in GaN, this method's emission peaks were 0.15 to 0.9 eV too low.", "F₂ is taken as no richer than at 1000 K and 1 bar, and all else is at 0 K. With the Fermi level less than 5.36 eV above the valence-band top, or less than 1.14 eV below the conduction-band bottom, its energy is below zero, so it would form until it had pushed the Fermi level back.", "By this method, the last electron at a charge of −1 is bound hardly more deeply, if at all, than one that traps itself in the perfect crystal, which gains 1.41 eV with its self-interaction avoided. So it may belong or pass to the host, and that charge may not be stable. Each charge's spin was chosen at a k-point that splits degenerate levels, and in PBEsol unless another came close there, so a higher one may be the true one. Only the nearest neighbours are listed, so longer bonds may be left out. HSE06 often makes so wide a gap too narrow, by a few tenths of an eV or, in the widest, by over 2 eV, so levels may lie further from one edge or both than is given, and one just inside the true gap may be missed. The edges' error also passes into the formation energies of charged states, and of those with a shallow or localised carrier."]}, "run_times": {"this_property": ["Our DFT code, r²SCAN single point (16 atoms, 54 k-points): 13 s on 4 vCPUs (Intel Xeon).", "Our DFT code, HSE06 single point with band energies (16 atoms, 36 k-points, bands at 1 k-point): 53 s on 16 vCPUs (Intel Xeon).", "Our DFT code, r²SCAN single point with band energies (16 atoms, 90 k-points, bands at 4 k-points): 15 s on 4 vCPUs (Intel Xeon).", "Our DFT code, r²SCAN DFPT Γ-point phonons, permittivity and Born charges with their ground state (16 atoms, 54 k-points, further k-points of its own for the field's response): 24 s on 16 vCPUs (AMD EPYC).", "pydefect, finite-size charge corrections, 14 runs: 2 to 4 s each on 4 vCPUs, summing to 40 s.", "Our DFT code, r²SCAN single point, 4 runs (96 atoms, 1 k-point): from 36 s (charged cell) to 2.0 min (spin-polarised, charged cell) on 4 vCPUs (Intel Xeon), summing to 4.5 min.", "Its runs, timed or not, include those on the perfect crystal, and any on an element, but not those behind its hull of competing phases."]}}